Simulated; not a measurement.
{"material": "amorphous SiO₂/largely crystalline HfO₂ with an oxide layer of 75% Al and 25% Ge", "family": "dipole layers between amorphous silica and largely crystalline hafnia", "design": {"dopant": "Ge", "codopant": "Al", "share": 75}, "added_cations_1e14_per_cm2": {"Al": 5.44, "Ge": 1.81}, "method": "Learned potentials made this structure. NEP89 quenched the two films, and PET-MAD relaxed them, and then, with every mass set to 25 u, melted the middle of the stack at 5000 K, held it at 3200 K for 4.5 ps, cooled it to 1400 K in 9 ps and then to 100 K, and relaxed it. r²SCAN at 500 eV (PAW, Γ point, dipole correction) then relaxed it for up to 12 steps, towards 0.12 eV/Å. Atoms tagged 0 stayed where the potentials put them, and those tagged 2 moved as one body. The undoped stacks' and crystalline oxides' values were calculated beforehand in the DFT code, with the same PAW files. A threshold shift is the vacuum step of a blank, which is the same stack with a layer of HfO₂, less this stack's.", "check_against_measurements": "This method missed its check: for six elements, differences between mean shifts were 0.32 V off, where 0.25 was allowed and predicting no change gives 0.44. That supports a large change's direction, and not its size. The other quantities are unchecked. Measured with Al alone, in other stacks: +40 mV for each 10¹⁴/cm² (Suarez-Segovia et al., IEEE Electron Device Letters), and +0.12 V for 0.56 nm of its oxide (Zheng et al., IEEE Transactions on Electron Devices, 2022). No measured shift was compared for Ge.", "limits": "There is no silicon channel, gate metal or fixed charge, and the layer was put at the interface by hand. The potentials have no explicit long-range electrostatics. PET-MAD's energies favour large dipoles more than r²SCAN's do, so it probably exaggerates differences between layers. The slab's free faces can set its gap. The melt's height is fixed by an assumed volume for each oxide, which the added thickness mostly repeats.", "note": "This is one small glass. Its step scatters from glass to glass by 0.6 to 1.2 V, depending on the layer, so only the mean of many is a prediction. A state's shares are as the DFT code divides it among the atoms, and another division would give other shares.", "zero_of_the_shifts": "The blank only adds HfO₂ to HfO₂, which should shift nothing, yet its vacuum step lies 0.26 ± 0.05 V from that of the stack with no layer, for an unknown cause. So the zero of these shifts is unsure by about that much, and those from the blank were mostly more negative than the measured ones.", "threshold_shift_of_all_cells_V": {"mean": 0.224, "standard_error": 0.083, "cells": 125, "mean_from_the_stack_with_no_layer": 0.476}, "r2SCAN": {"vacuum_step_hafnia_less_silica_eV": -1.093, "slab_gap_eV": 3.98, "highest_filled_state_shares": {"O": 0.95, "Si": 0.0, "Hf": 0.04, "Al": 0.0, "Ge": 0.0}, "lowest_empty_state_shares": {"O": 0.55, "Si": 0.02, "Hf": 0.19, "Al": 0.05, "Ge": 0.19}, "threshold_shift_V": -0.684, "largest_force_left_eV_per_angstrom": 0.093, "dopants": {"Al": {"effective_coordination_number": 4.53, "oxygen_bond_angstrom": 1.823, "share_of_its_oxygens_on_Si": 0.43, "share_of_its_oxygens_on_Hf": 0.57}, "Ge": {"effective_coordination_number": 3.95, "oxygen_bond_angstrom": 1.772, "share_of_its_oxygens_on_Si": 0.12, "share_of_its_oxygens_on_Hf": 0.62}}, "Si_O_Si_bridges": 39, "oxygens_on_one_Si": 18, "O_O_bonds": 0}, "structure_from_the_learned_potentials": {"cell_angstrom": [10.5, 10.5, 29.0], "elements": "O O Si O Si Si Si O O O O Si O O O O O O O Si O Si O Si O Si Si O O Si O Si O O O O O Si O O Si O Si Si O O Si O O O O Si Si O O O Si O Si O O O O O O O O Si O Si Si O O O O O Hf O O Hf Hf Hf O O Hf O O O O O Hf O O Hf Hf Hf Hf O O O O O Hf O Hf O O O Hf O O O O O O O Hf Hf Hf Hf Hf O Hf Hf O O O O O O Hf O O Hf O O O Hf O O Hf O O O O O Al O Ge O Al Al Al O O O O O Ge Al Al O O O O", "tags": "101011100100100101101010100100100100001110111010000001001110011101100010112121111111211222211212121111211221211222221111112121111111211112211111111111111111111111111", "positions_angstrom": [[3.322, 1.3, 10.01], [4.858, 1.587, 7.645], [5.082, 6.965, 9.502], [4.294, 5.002, 6.723], [6.576, 4.929, 16.288], [2.537, 1.702, 11.381], [9.678, 7.958, 11.499], [9.667, 4.363, 6.128], [8.791, 8.791, 8.271], [0.454, 8.978, 11.43], [9.619, 6.216, 7.791], [8.195, 3.984, 6.749], [4.771, 5.966, 10.739], [8.882, 0.385, 5.176], [7.023, 5.058, 6.392], [0.078, 3.185, 13.166], [2.601, 3.229, 5.912], [1.352, 0.764, 12.02], [7.84, 2.453, 10.602], [2.325, 1.642, 6.013], [8.164, 8.553, 11.491], [7.65, 1.052, 6.022], [9.776, 7.224, 12.917], [9.894, 7.629, 8.527], [5.888, 8.246, 10.107], [5.708, 5.776, 6.98], [1.197, 8.036, 6.252], [5.318, 3.971, 12.352], [0.794, 8.129, 7.849], [0.125, 5.529, 6.697], [6.383, 6.34, 12.755], [8.999, 10.402, 8.277], [2.305, 1.253, 7.616], [1.288, 5.348, 12.22], [0.942, 1.291, 5.27], [7.701, 0.554, 7.574], [5.988, 5.991, 8.568], [3.509, 1.893, 8.522], [6.81, 0.131, 10.948], [8.194, 1.883, 14.584], [0.325, 5.943, 16.624], [0.524, 9.231, 5.399], [6.652, 9.047, 11.28], [1.617, 9.674, 12.281], [9.851, 4.131, 10.685], [8.339, 3.732, 8.345], [0.545, 3.932, 11.788], [3.242, 3.494, 8.532], [4.696, 9.592, 7.088], [5.389, 7.23, 6.319], [7.774, 2.646, 5.969], [4.857, 0.524, 6.387], [4.173, 8.086, 6.996], [7.288, 4.92, 10.683], [3.883, 7.493, 8.49], [3.593, 0.827, 5.404], [8.349, 3.865, 10.015], [1.414, 9.055, 13.842], [5.975, 5.252, 11.614], [1.544, 5.079, 7.357], [6.196, 0.616, 5.489], [9.035, 0.809, 12.353], [3.706, 1.615, 12.515], [9.876, 7.191, 10.088], [0.556, 6.672, 5.631], [9.205, 0.396, 9.782], [1.793, 3.106, 11.139], [10.387, 0.167, 5.756], [2.803, 8.039, 6.136], [2.924, 4.26, 7.127], [8.243, 0.944, 10.972], [10.269, 0.291, 7.367], [5.01, 2.771, 20.536], [0.463, 0.841, 19.828], [6.094, 4.5, 22.0], [8.148, 0.396, 16.876], [1.82, 6.247, 22.977], [5.05, 6.289, 20.536], [3.351, 1.775, 15.291], [1.443, 6.18, 19.397], [3.977, 6.625, 17.696], [4.714, 2.971, 13.921], [6.98, 6.364, 15.419], [8.467, 8.053, 21.029], [9.505, 0.998, 22.754], [7.658, 2.583, 19.397], [8.512, 0.886, 21.014], [6.093, 1.0, 22.007], [8.291, 2.748, 23.101], [3.149, 7.998, 22.938], [6.982, 6.253, 21.382], [9.828, 6.84, 15.659], [1.564, 6.772, 14.672], [1.82, 9.744, 22.98], [4.057, 8.039, 21.072], [6.983, 2.749, 21.382], [1.394, 2.566, 19.285], [8.289, 6.242, 23.097], [4.092, 7.337, 15.716], [9.972, 6.031, 18.068], [0.43, 8.037, 19.526], [2.99, 7.921, 19.174], [9.507, 4.498, 22.742], [5.583, 1.074, 13.86], [5.608, 7.437, 14.166], [3.145, 0.996, 22.928], [0.068, 2.74, 22.038], [5.348, 8.024, 18.113], [6.983, 9.75, 21.385], [8.497, 4.382, 21.004], [2.541, 6.292, 21.151], [8.288, 9.744, 23.107], [0.067, 6.246, 22.041], [0.067, 9.744, 22.05], [6.092, 8.0, 22.009], [0.78, 4.493, 23.814], [4.074, 4.536, 21.027], [4.043, 1.019, 21.039], [7.024, 0.5, 15.089], [8.831, 4.258, 18.899], [1.507, 2.852, 15.587], [7.812, 6.17, 19.482], [9.505, 7.998, 22.75], [8.993, 7.735, 19.09], [3.147, 4.5, 22.926], [5.438, 0.337, 16.606], [2.958, 0.945, 19.28], [2.548, 9.67, 21.079], [3.638, 6.929, 13.301], [2.895, 4.126, 14.281], [6.537, 9.395, 17.686], [5.067, 9.78, 20.459], [0.78, 0.998, 23.824], [9.061, 0.981, 19.012], [8.074, 8.124, 17.36], [1.758, 6.456, 17.281], [3.193, 5.093, 19.062], [1.819, 2.745, 22.975], [0.778, 7.993, 23.822], [7.664, 9.72, 19.321], [1.759, 9.782, 19.001], [1.973, 2.653, 17.4], [0.511, 4.414, 19.701], [2.541, 2.849, 21.053], [6.83, 8.875, 15.196], [5.932, 3.86, 15.205], [0.067, 7.87, 14.308], [2.595, 9.877, 17.013], [2.39, 5.656, 13.524], [0.185, 1.276, 15.173], [8.243, 7.736, 15.682], [2.862, 8.098, 14.597], [9.848, 10.493, 16.198], [9.446, 9.151, 15.083], [7.85, 4.45, 17.132], [3.187, 9.512, 12.007], [0.473, 4.494, 15.963], [9.948, 2.618, 18.286], [3.733, 0.226, 16.046], [9.652, 1.78, 13.66], [4.425, 10.414, 12.945], [3.893, 9.641, 14.567], [5.354, 5.319, 17.261], [10.422, 10.101, 17.802], [5.736, 9.063, 12.677]]}, "structure_after_r2SCAN": {"cell_angstrom": [10.5, 10.5, 29.0], "elements": "O O Si O Si Si Si O O O O Si O O O O O O O Si O Si O Si O Si Si O O Si O Si O O O O O Si O O Si O Si Si O O Si O O O O Si Si O O O Si O Si O O O O O O O O Si O Si Si O O O O O Hf O O Hf Hf Hf O O Hf O O O O O Hf O O Hf Hf Hf Hf O O O O O Hf O Hf O O O Hf O O O O O O O Hf Hf Hf Hf Hf O Hf Hf O O O O O O Hf O O Hf O O O Hf O O Hf O O O O O Al O Ge O Al Al Al O O O O O Ge Al Al O O O O", "tags": "101011100100100101101010100100100100001110111010000001001110011101100010112121111111211222211212121111211221211222221111112121111111211112211111111111111111111111111", "positions_angstrom": [[3.325, 1.29, 9.993], [4.858, 1.587, 7.645], [5.084, 6.978, 9.484], [4.294, 5.002, 6.723], [6.581, 4.978, 16.151], [2.514, 1.736, 11.327], [9.665, 7.992, 11.45], [9.667, 4.363, 6.128], [8.791, 8.791, 8.271], [0.436, 9.014, 11.358], [9.619, 6.216, 7.791], [8.195, 3.984, 6.749], [4.76, 5.991, 10.715], [8.882, 0.385, 5.176], [7.023, 5.058, 6.392], [0.094, 3.221, 13.078], [2.601, 3.229, 5.912], [1.314, 0.808, 11.941], [7.852, 2.496, 10.613], [2.325, 1.642, 6.013], [8.158, 8.596, 11.422], [7.65, 1.052, 6.022], [9.76, 7.251, 12.853], [9.894, 7.629, 8.527], [5.906, 8.268, 10.03], [5.708, 5.776, 6.98], [1.197, 8.036, 6.252], [5.323, 3.963, 12.239], [0.794, 8.129, 7.849], [0.125, 5.529, 6.697], [6.372, 6.356, 12.703], [8.999, 10.402, 8.277], [2.305, 1.253, 7.616], [1.286, 5.403, 12.112], [0.942, 1.291, 5.27], [7.701, 0.554, 7.574], [5.988, 5.991, 8.568], [3.509, 1.893, 8.522], [6.8, 0.169, 10.851], [8.178, 1.999, 14.499], [0.325, 5.974, 16.478], [0.524, 9.231, 5.399], [6.649, 9.088, 11.196], [1.601, 9.722, 12.197], [9.859, 4.172, 10.618], [8.339, 3.732, 8.345], [0.556, 3.981, 11.706], [3.242, 3.494, 8.532], [4.696, 9.592, 7.088], [5.389, 7.23, 6.319], [7.774, 2.646, 5.969], [4.857, 0.524, 6.387], [4.173, 8.086, 6.996], [7.3, 4.962, 10.646], [3.883, 7.493, 8.49], [3.593, 0.827, 5.404], [8.352, 3.896, 9.996], [1.417, 9.111, 13.755], [5.978, 5.271, 11.562], [1.544, 5.079, 7.357], [6.196, 0.616, 5.489], [8.983, 0.804, 12.342], [3.672, 1.649, 12.46], [9.875, 7.183, 10.074], [0.556, 6.672, 5.631], [9.216, 0.43, 9.768], [1.796, 3.146, 11.06], [10.387, 0.167, 5.756], [2.803, 8.039, 6.136], [2.924, 4.26, 7.127], [8.232, 0.974, 10.938], [10.269, 0.291, 7.367], [4.984, 2.801, 20.34], [0.441, 0.862, 19.652], [6.056, 4.532, 21.813], [8.171, 0.444, 16.746], [1.781, 6.278, 22.79], [5.028, 6.32, 20.327], [3.343, 1.808, 15.169], [1.419, 6.188, 19.24], [3.982, 6.644, 17.573], [4.714, 3.004, 13.823], [6.971, 6.423, 15.309], [8.421, 8.078, 20.851], [9.466, 1.03, 22.568], [7.629, 2.618, 19.206], [8.464, 0.93, 20.827], [6.054, 1.031, 21.82], [8.252, 2.779, 22.914], [3.111, 8.03, 22.751], [6.944, 6.284, 21.195], [9.835, 6.905, 15.551], [1.565, 6.82, 14.55], [1.781, 9.775, 22.794], [4.033, 8.071, 20.899], [6.945, 2.781, 21.195], [1.372, 2.586, 19.107], [8.25, 6.274, 22.91], [4.088, 7.353, 15.595], [9.978, 6.054, 17.921], [0.427, 8.055, 19.394], [2.989, 7.948, 19.005], [9.468, 4.53, 22.555], [5.598, 1.114, 13.738], [5.594, 7.494, 14.075], [3.107, 1.028, 22.741], [0.03, 2.772, 21.852], [5.356, 8.056, 17.937], [6.944, 9.782, 21.198], [8.449, 4.414, 20.827], [2.529, 6.321, 20.978], [8.25, 9.776, 22.921], [0.029, 6.277, 21.854], [0.028, 9.776, 21.863], [6.054, 8.031, 21.822], [0.741, 4.525, 23.628], [4.049, 4.562, 20.852], [4.01, 1.052, 20.854], [7.052, 0.562, 14.959], [8.81, 4.282, 18.731], [1.5, 2.896, 15.415], [7.797, 6.203, 19.301], [9.466, 8.03, 22.564], [8.992, 7.768, 18.927], [3.109, 4.532, 22.74], [5.444, 0.399, 16.467], [2.932, 0.972, 19.081], [2.531, 9.708, 20.898], [3.632, 6.992, 13.181], [2.895, 4.175, 14.144], [6.531, 9.432, 17.532], [5.043, 9.811, 20.259], [0.741, 1.03, 23.637], [9.042, 1.01, 18.834], [8.076, 8.171, 17.209], [1.757, 6.485, 17.129], [3.162, 5.103, 18.901], [1.78, 2.777, 22.788], [0.74, 8.024, 23.635], [7.657, 9.741, 19.159], [1.746, 9.787, 18.831], [1.947, 2.71, 17.224], [0.487, 4.434, 19.551], [2.521, 2.868, 20.873], [6.836, 8.934, 15.07], [5.922, 3.929, 15.069], [0.076, 7.918, 14.211], [2.602, 9.864, 16.836], [2.399, 5.715, 13.405], [0.174, 1.313, 15.05], [8.242, 7.781, 15.538], [2.86, 8.145, 14.501], [9.859, 10.517, 16.059], [9.436, 9.201, 14.934], [7.875, 4.484, 16.95], [3.167, 9.568, 11.903], [0.467, 4.539, 15.791], [9.936, 2.643, 18.117], [3.744, 0.264, 15.914], [9.634, 1.845, 13.585], [4.42, 10.457, 12.841], [3.918, 9.666, 14.449], [5.368, 5.342, 17.141], [10.43, 10.077, 17.642], [5.728, 9.104, 12.574]]}, "run_times": ["melt and quench of 2 cells with the learned potential PET-MAD, 64 runs (165 atoms): 2,256 to 6,742 s each on 4 vCPUs (AMD EPYC, Intel Xeon).", "r²SCAN relaxation, 128 runs (165 atoms): 96 to 715 s each on 16 vCPUs (AMD EPYC, Intel Xeon).", "HSE06 single point, 4 runs (165 atoms): 383 to 537 s each on 16 vCPUs (AMD EPYC)."]}